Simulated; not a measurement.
{"formula": "Zr3CN2", "space_group": "P-3m1", "property": "surface energy and work function", "of": {"face": "(1 0 -1 1)", "termination": "half a plane of Zr, with N at 0.46 Å, Zr at 0.89 Å and C at 1.34 Å beneath it as cut"}, "method": {"name": "r²SCAN on a slab", "program": "dft", "known_error": "In our r²SCAN tests, work functions were 0.2 eV too low on average and up to 0.7 (37 faces of 16 crystals), and five elements' mean surface energies within 21% of measurement; compounds' are untested."}, "notes": ["The surface stress is rough: in our test on one face of a metal, it went from 0.8 to 1.9 N/m with the mesh and the thickness.", "The cut leaves half of one plane on each side, and a face that ends in a whole plane can have very different values.", "The cut breaks 43.1 Zr–Zr (3.25 to 3.29 Å), 17.9 Zr–N (2.29 to 2.35 Å) and 7.2 Zr–C (2.31 Å) bonds per nm², for the two new faces together.", "The slab is bare and stoichiometric. A learned potential (PET-OMat) chose its cut and starting positions, from which r²SCAN relaxed it. A reconstruction may have been missed, and no other thickness was tried."], "caution": "The crystal's structure or ground state is in some doubt; see the notes after the results.", "structure": {"cell": {"a": 3.274, "c": 8.022}, "sites": [["Zr", "1a", 0, 0, 0], ["Zr", "2d", "1/3", "2/3", 0.3354], ["C", "1b", 0, 0, 0.5], ["N", "2d", "1/3", "2/3", 0.8393]], "relaxed_in": "r²SCAN", "starting_structure": "a calculated one, made by putting other elements into a structure from the Materials Project or the Crystallography Open Database and relaxing it with the learned potential PET-OMat", "slab": {"atoms": 60, "thickness_A": 13.4, "surface_cell": {"a": 6.55, "b": 8.66, "gamma": 79.1}}}, "values": {"surface_energy_J_per_m2": 2.22, "work_function_eV": 2.59, "tensile_surface_stress_averaged_over_directions_N_per_m": 1.2, "outer_atoms_move_out_from_slab_middle_A": {"Zr": -0.14}}, "ground_state": {"method": "r²SCAN", "program": "dft", "energy_above_hull_meV_per_atom": 14, "magnetic_order": "none"}, "notes_on_the_results": {"notes": ["Another cut of this face gives 2.21 J/m², as the mean of its two sides.", "Another cut of this face gives 2.12 J/m², as the mean of its two sides.", "The remaining notes are on the crystal's structure and ground state.", "The crystal lies 14 meV per atom above another structure of this formula, one from Alexandria in space group Immm."]}, "run_times": {"this_property": ["The learned potential PET-OMat, first guess at the structure, which DFT may not use (6 atoms): 6 s on 4 vCPUs (Intel Xeon).", "The learned potential PET-OMat, screening and relaxations of candidate slabs, 3 runs (at most 112 atoms): from 21 s (1 face) to 2.0 min (14 faces) on 16 vCPUs, summing to 3.1 min.", "r²SCAN relaxation in a fixed cell (30 atoms, 44 k-points, cell with vacuum, 6 steps): 2.4 min on 4 vCPUs (Intel Xeon Platinum 8488C).", "r²SCAN relaxation in a fixed cell, 5 runs (cell with vacuum): from 9 s (12 atoms, 121 k-points, 5 steps) to 3.0 min (60 atoms, 30 k-points, 7 steps) on 16 vCPUs (AMD EPYC), summing to 6.6 min.", "r²SCAN single point, 5 runs: from 13 s (6 atoms, 2,601 k-points) to 62 s (6 atoms, 2,856 k-points) on 4 vCPUs, summing to 3.6 min.", "r²SCAN single point, 6 runs: from 22 s (12 atoms, 1,530 k-points) to 94 s (60 atoms, 63 k-points, cell with vacuum) on 16 vCPUs (AMD EPYC), summing to 5.4 min.", "Together these used 4.4 vCPU-hours.", "These runs were for 6 cuts of its faces together."]}}